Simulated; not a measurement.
{"formula": "Na3HoCl6", "space_group": "P2_1/c", "property": "band gap", "method": {"name": "HSE06, without phonons or spin–orbit coupling", "program": "our DFT code"}, "notes": ["Real 4f levels can lie within the gap, and absorb light below it.", "The remaining notes are on the crystal's structure and ground state.", "Ho is calculated as trivalent, with its 4f electrons held in the core, so their moment and levels are left out. Its PAW file is pslibrary's, regenerated with an added f projector that was set by agreement with VASP."], "caution": "The crystal's structure or ground state is in some doubt; see the notes after the results.", "values": {"band_gap_eV": 6.8, "gap_type": "direct", "valence_top_at": "Γ", "conduction_bottom_at": "Γ", "least_direct_gap_eV": 6.8}, "structure": {"cell": {"a": 6.688, "b": 7.215, "c": 11.913, "beta": 122.94}, "sites": [["Na", "2a", 0, 0, 0], ["Na", "4e", 0.2079, 0.0884, 0.7422], ["Ho", "2d", 0.5, 0, 0.5], ["Cl", "4e", 0.1129, 0.1799, 0.4316], ["Cl", "4e", 0.2529, 0.8074, 0.921], ["Cl", "4e", 0.4052, 0.0614, 0.2583]], "relaxed_in": "r²SCAN+rVV10", "starting_structure": "a measured one from the Crystallography Open Database"}, "ground_state": {"method": "r²SCAN+rVV10", "program": "our DFT code", "energy_above_hull_meV_per_atom": 4, "band_gap_eV": 5.94, "magnetic_order_without_4f_moments": "none"}, "notes_on_the_results": {"notes": ["The remaining notes are on the crystal's structure and ground state.", "Its volume ends 5% smaller than in the measured structure from which it began, which is beyond the usual error."], "on_the_method": {"known_error": "In our tests on 19 halides to which it gave over 6 eV, HSE06 was 2 eV narrower than the measured gap on average."}}, "run_times": {"this_property": ["Our DFT code, HSE06 single point with band energies (20 atoms, 12 k-points, bands at 7 k-points): 2.9 min on 16 vCPUs (AMD EPYC)."]}}